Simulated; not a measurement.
{"formula": "Hf2CuAu3", "space_group": "P4mm", "property": "magnetic moments under pressure", "method": {"name": "r²SCAN, from cells of slightly less and more volume with the shape and atoms relaxed, at 0 K", "program": "dft", "known_error": "In our tests of r²SCAN on three strongly magnetic metals, the net moment's fall with pressure was within 12% of the measured one in two of them, but three times too small in YFe₂, and in 29 crystals whose d ln m/d ln V was 1 or more, another meta-GGA found no magnetic order in half, and typically differed by a factor of two in the rest."}, "notes": ["The values leave out spin–orbit coupling."], "caution": "Some of these results are doubtful; see the notes after them.", "structure": {"cell": {"a": 3.491, "c": 8.652}, "sites": [["Hf", "1a", 0, 0, 0], ["Hf", "1b", 0.5, 0.5, 0.4921], ["Cu", "1a", 0, 0, 0.3264], ["Au", "1a", 0, 0, 0.6556], ["Au", "1b", 0.5, 0.5, 0.1769], ["Au", "1b", 0.5, 0.5, 0.8309]], "relaxed_in": "r²SCAN", "starting_structure": "a calculated one from the Open Quantum Materials Database"}, "values": {"log_moment_slope_with_log_volume": 0.19, "hydrostatic_bulk_modulus_GPa": 162}, "ground_state": {"method": "r²SCAN", "program": "dft", "energy_above_hull_meV_per_atom": 43, "magnetic_order": "ferromagnetic", "kind_of_order_is_decided_in_this_method": false}, "notes_on_the_results": {"notes": ["With 2% less and more volume (steps of 0.02 in ln V), and the shape and atoms relaxed, in the same magnetic order, the pressure changes by +3.39 and −3.08 GPa, which is a bulk modulus of 162 GPa. Each 1% of volume changes a by 0.39% and c by 0.22%.", "The integral of the spin density's size, which is 0.08 μB per atom, changes by −0.42% when squeezed and by +0.32% when stretched, so d ln m/d ln V is 0.19. The net moment doesn't change.", "In this method a strain lowers the structure's energy, so it is mechanically unstable, and these results are for it with its symmetry kept.", "The remaining notes are on the crystal's structure and ground state.", "The magnetic order is undecided, since a rougher run with opposed spins, which are slight within the atomic spheres, ended near or below parallel spins and wasn't followed up. DFT often gives a metal weak moments that the real one lacks, so this one's may not be real."]}, "run_times": {"this_property": ["r²SCAN relaxation in a fixed cell, 7 runs (6 atoms, 784 k-points, spin-polarised): from 15 s (2 steps) to 32 s (4 steps) on 16 vCPUs (AMD EPYC), summing to 2.5 min."]}}